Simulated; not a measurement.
{"formula": "CuGa5", "space_group": "Cmmm", "property": "electric field gradients and quadrupole couplings", "method": {"name": "r²SCAN", "program": "dft", "known_error": "In our tests on 74 crystals, 83 quadrupole couplings of various elements lay typically 10% from the measured ones, and within 25% four times in five, though small ones can be far off."}, "notes": ["The gradients are for atoms at rest. Vzz is the tensor's principal value of largest size. A coupling is the size of eQVzz/h, for the isotope's tabulated quadrupole moment Q (Stone, IAEA, INDC(NDS)-0833, 2021). A site's number counts its element's sites in the structure's order."], "caution": "Some of these results are doubtful; see the notes after them.", "structure": {"cell": {"a": 4.051, "b": 19.271, "c": 2.682}, "sites": [["Cu", "2a", 0, 0, 0], ["Ga", "2c", 0.5, 0, 0.5], ["Ga", "4i", 0, 0.3014, 0], ["Ga", "4j", 0, 0.1202, 0.5]], "relaxed_in": "r²SCAN", "starting_structure": "a calculated one from the Alexandria database"}, "values": {"sites": {"Cu": {"Vzz_1e21_V_per_m2": 1.28, "asymmetry": 0.76, "Vzz_axis": "along b", "isotope": "63Cu", "quadrupole_coupling_size_MHz": 6.83, "highest_NQR_line_MHz": 3.73}, "Ga1": {"Vzz_1e21_V_per_m2": 14.1, "asymmetry": 0.44, "isotope": "69Ga", "quadrupole_coupling_size_MHz": 58.2, "highest_NQR_line_MHz": 30.0}, "Ga2": {"Vzz_1e21_V_per_m2": 1.74, "asymmetry": 0.57, "isotope": "69Ga", "quadrupole_coupling_size_MHz": 7.21, "highest_NQR_line_MHz": 3.79}, "Ga3": {"Vzz_1e21_V_per_m2": -2.81, "asymmetry": 0.75, "isotope": "69Ga", "quadrupole_coupling_size_MHz": 11.6, "highest_NQR_line_MHz": 6.33}}}, "ground_state": {"method": "r²SCAN", "program": "dft", "energy_above_hull_meV_per_atom": 132, "magnetic_order": "none"}, "notes_on_the_results": {"notes": ["By Löwdin's projections, Cu's d orbitals hold 9.68 electrons, and dxy + dx²−y² − (dxz + dyz)/2 − dz² is −0.03, with z along the axis of Vzz. These counts move charge from anions to cations, so they compare only between sites with like neighbours, and to about 0.03 electron. A positive imbalance makes Vzz more positive, but uneven p orbitals, which aren't counted, often outweigh it.", "At Ga1, Ga2 and Ga3, a coarser mesh of k-points may change the gradient by up to a quarter, or by 0.04 × 10²¹ V/m² where it is small.", "The remaining notes are on the crystal's structure and ground state.", "The crystal's relaxation moved far from the starting structure.", "Another structure of this formula, one from Alexandria in space group I4/mcm, lies 58 meV per atom below the crystal."]}, "run_times": {"this_property": ["r²SCAN single point with electric field gradients (6 atoms, 3,780 k-points): 21 s on 16 vCPUs (Intel Xeon).", "r²SCAN single point with electric field gradients (6 atoms, 1,824 k-points): 47 s on 4 vCPUs (Intel Xeon).", "r²SCAN single point (6 atoms, 880 k-points): 35 s on 4 vCPUs (Intel Xeon).", "Together these used 11 vCPU-minutes."]}}